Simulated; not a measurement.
{"formula": "C13H19NO2", "space_group": "P-1", "property": "spin–orbit splittings at the band edges", "method": {"name": "r²SCAN with spin–orbit coupling", "program": "dft", "known_error": "In our tests on 11 semiconductors with no atom heavier than tellurium, r²SCAN's split-off energies were typically 5% under the measured ones (in Carrier and Wei, arXiv:cond-mat/0403409), while its gaps are usually too narrow, and its spin splittings have had only one test against measurement (Sakano et al., arXiv:1205.3005)."}, "notes": ["The bands, and so the gap, were made self-consistent with spin–orbit coupling, with no atom moved.", "The crystal has an inversion, which with time reversal keeps every level twofold, so no band's spins are split.", "Coordinates of k are in the reciprocal axes of the conventional cell.", "The remaining notes are on the crystal's structure and ground state.", "In a crystal of molecules, the gap in r²SCAN+rVV10 was typically 35 to 45% narrower than by G₀W₀ in our tests."], "structure": {"cell": {"a": 5.38, "b": 10.307, "c": 10.539, "alpha": 105.39, "beta": 98.37, "gamma": 91.24}, "sites": [["C", "2i", 0.0268, 0.2318, 0.3704], ["C", "2i", 0.1141, 0.3064, 0.9888], ["C", "2i", 0.1905, 0.1669, 0.9888], ["C", "2i", 0.2144, 0.7188, 0.6851], ["C", "2i", 0.2189, 0.5691, 0.67], ["C", "2i", 0.3489, 0.3078, 0.8047], ["C", "2i", 0.3818, 0.1595, 0.7852], ["C", "2i", 0.3959, 0.682, 0.3716], ["C", "2i", 0.4165, 0.1272, 0.9194], ["C", "2i", 0.4003, 0.8859, 0.2895], ["C", "2i", 0.4191, 0.8354, 0.4131], ["C", "2i", 0.4367, 0.5312, 0.7607], ["C", "2i", 0.4545, 0.3818, 0.7363], ["H", "2i", -0.0076, 0.8769, 0.6442], ["H", "2i", 0.0262, 0.0973, 0.9399], ["H", "2i", 0.0756, 0.2825, 0.477], ["H", "2i", 0.038, 0.5334, 0.6881], ["H", "2i", 0.1455, 0.4624, 0.9111], ["H", "2i", 0.1823, 0.2562, 0.3226], ["H", "2i", 0.2076, 0.1035, 0.7257], ["H", "2i", 0.1968, 0.647, 0.3364], ["H", "2i", 0.225, 0.1641, 0.0927], ["H", "2i", 0.2285, 0.5209, 0.5645], ["H", "2i", 0.2239, 0.8439, 0.2236], ["H", "2i", 0.2748, 0.8753, 0.4735], ["H", "2i", 0.3869, 0.4256, 0.2556], ["H", "2i", 0.4169, 0.5802, 0.8638], ["H", "2i", 0.3988, 0.129, 0.5243], ["H", "2i", 0.3999, 0.9956, 0.3128], ["H", "2i", 0.4414, 0.0196, 0.9028], ["H", "2i", 0.4127, 0.8175, 0.0183], ["H", "2i", 0.4533, 0.6431, 0.4582], ["O", "2i", 0.0243, 0.6342, 0.933], ["O", "2i", 0.3988, 0.7951, 0.7369], ["N", "2i", 0.2004, 0.3659, 0.9021]], "relaxed_in": "r²SCAN+rVV10", "starting_structure": "a measured one from the Crystallography Open Database"}, "values": {"r²SCAN_gap_without_the_coupling_eV": 3.37, "r²SCAN_gap_with_the_coupling_eV": 3.37, "valence_top_at": "near k = (0.5, 0, −0.42)", "conduction_bottom_at": "near k = (0.5, 0, −0.42)", "valence_spin_splitting_meV": 0, "valence_spin_splitting_coefficient_α_eV_Å": 0, "conduction_spin_splitting_meV": 0, "conduction_spin_splitting_coefficient_α_eV_Å": 0}, "ground_state": {"method": "r²SCAN+rVV10", "program": "dft", "energy_above_hull_meV_per_atom": 109, "magnetic_order": "none"}, "notes_on_the_results": {"notes": ["Without the coupling, neither edge is a threefold level that lies clear of the other bands, so no split-off energy is given.", "The remaining notes are on the crystal's structure and ground state.", "Its volume ends 5% smaller than in the measured structure from which it began. The calculation leaves out thermal and zero-point expansion."]}, "run_times": {"this_property": ["r²SCAN single point, 2 runs (70 atoms): 13 s (20 k-points) and 24 s (72 k-points) on 16 vCPUs (Intel Xeon).", "r²SCAN single point with band energies, 2 runs (70 atoms, 20 k-points): 27 s (bands at 34 k-points) and 33 s (bands at 80 k-points) on 16 vCPUs (Intel Xeon).", "r²SCAN+SOC single point with band energies (70 atoms, 20 k-points, with a search for the band edges over many further k-points): 35 s on 16 vCPUs (Intel Xeon).", "Together these used 35 vCPU-minutes."]}}